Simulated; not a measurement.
{"formula": "Sc2MnSi2", "space_group": "P4/mbm", "property": "optical response and colour of a metal", "method": {"name": "r²SCAN", "program": "dft", "known_error": "In our tests on 21 metals, its reflectance near 633 nm missed the measured one by 4 percentage points in the median, but by 19 to 28 in copper, TiN and AuAl₂, and in an earlier test by 38 in VN."}, "notes": ["The spectrum is that of independent particles, without local fields or spin–orbit coupling. The free electrons' damping isn't calculated, but taken as 0.1 eV. The transitions between bands are smeared by 0.1 eV, and their lifetimes, which would smooth peaks and dips, are left out.", "A reflectance is a flat surface's at normal incidence, and the colour is that of its mirror reflection in daylight. They and ε are means over polarisations. The film is free-standing and has that mean ε, and the sunlight is AM1.5G. The sphere is far smaller than the wavelength, and a value for a range is a mean over photon energy. The dip is the lowest clear local minimum from 390 to 750 nm, and its place is only rough.", "These are the figures of the magnetic order that is given, and can change much with that order. The plasma energy and colour can be far off if the moments are false.", "The lowest plasmon is taken as the first energy at which ε₁ rises through zero with an ε₂ under 2, or under 5 if that zero is sharp. The strongest peak of energy loss can lie far higher. Over 8 eV ε₁ often grazes zero, so the plasmon can be many eV wide, and another zero could have counted. Its energy hasn't been tested against measurement.", "The remaining notes are on the crystal's structure and ground state.", "r²SCAN can give a metal moments that are too large, or that the real one lacks, and can choose the wrong order."], "caution": "The crystal's structure or ground state is in some doubt; see the notes after the results.", "structure": {"cell": {"a": 6.504, "c": 4.058}, "sites": [["Sc", "4g", 0.1718, 0.6718, 0], ["Mn", "2b", 0, 0, 0.5], ["Si", "4h", 0.3678, 0.8678, 0.5]], "relaxed_in": "r²SCAN", "starting_structure": "a calculated one from the Alexandria database"}, "values": {"unscreened_plasma_energy_of_free_electrons_eV": 2.69, "polarisation_of_plasmon_and_onset": "none, as they are those of the mean ε", "lowest_plasmon_eV": 16.49, "interband_onset_eV": null, "reflectance_percent": {"450 nm": 44, "550 nm": 45, "633 nm": 43, "650 nm": 43}, "permittivity_at_633_nm": {"ε1": 5.1, "ε2": 14}, "dip_in_reflectance": {"wavelength_nm": 700, "reflectance_percent": 41}, "interband_ε2": {"0.5 eV": 60, "0.75 eV": 36, "1 eV": 29, "1.25 eV": 24, "1.5 eV": 17, "2 eV": 14, "3 eV": 11, "5 eV": 8.9}, "colour_CIELAB": {"L*": 73, "a*": -2, "b*": 1, "C*": 2}, "sunlight_absorbed_by_an_opaque_piece_percent": 49, "daylight_through_a_10_nm_film_percent": 30, "width_of_hyperbolic_range_eV": 0.0, "absorption_of_a_small_sphere_in_water_um2_per_um3": {"400 to 700 nm": 16, "700 to 1350 nm": 7.4}, "mean_interband_ε2_from_800_to_2500_nm": 31}, "ground_state": {"method": "r²SCAN", "program": "dft", "energy_above_hull_meV_per_atom": 21, "magnetic_order": "antiferromagnetic"}, "notes_on_the_results": {"notes": ["The mean ε₁ first rises through zero at 1.64 eV, but with an ε₂ of 12 that is too damped to count as a plasmon. The lowest zero that is sharp, or has little loss, is the plasmon at 16.49 eV.", "The mean ε₂ of the transitions between bands is already over 1 at 0.3 eV, the lowest energy that is looked at, so no onset is given. A clear window, in which it stays under 1 just above the plasmon, is looked for only where the plasmon lies under 5 eV.", "At 633 nm, depending on the polarisation, it reflects 45% across c and 39% along c, a contrast of 6 points.", "Between 0.5 and 5 eV, a small sphere of it in water absorbs with its most prominent peak at 1.64 eV, where its cross-section for each volume is 13 μm² per μm³ and ε is −1.3 + 12i for the polarisation that absorbs most. By 5 eV that cross-section has risen further, to 47. The sphere's plasmon needs ε₁ near −3.5 and a small ε₂.", "From 1.21 eV to 1.66 eV, ε₁ is negative for one polarisation and positive for another, and that is the widest of several such stretches. But to count as hyperbolic it has to be larger in size than ε₂ in both, and no such range is 0.05 eV wide. Within that stretch it comes nearest at 1.61 eV, where ε is −2.8 + 13i across c and 2.7 + 12i along c.", "The remaining notes are on the crystal's structure and ground state.", "Another structure of this formula, one built by analogy with a form of Sc₂FeSi₂, in space group C2/m, lies 20 meV per atom below the crystal."]}, "run_times": {"this_property": ["r²SCAN single point with independent-particle optics (10 atoms, 504 k-points, 252-point k-mesh for the optics, 129 bands, k·p interpolation between the k-points, spin-polarised): 61 s on 16 vCPUs (Intel Xeon)."]}}